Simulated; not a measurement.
{"formula": "Ir4InSb12", "space_group": "Im-3", "property": "orbital make-up of the electronic states", "method": {"name": "r²SCAN, with Löwdin's projections of the states", "program": "our DFT code", "known_error": "In our tests on 61 crystals, our DFT code and VASP agreed within 0.05 eV on a centre and 1 point on a share nine times in ten, but another choice of orbitals often changes a share by 10 to 60% of itself, and typically moves a centre by 0.1 eV, or by 0.3 for an early metal's d and 0.7 for a metal's p."}, "notes": ["Our DFT code projects the states on free atoms' orbitals, made orthogonal by Löwdin's method, and our own script averages over energy, so counts and shares are approximate.", "A shell's centre is the mean energy of the middle 80% of its filled states, over all its element's atoms, and its marks are the means around their 10% and 90% points. Its count includes its share of the bonds, so a formally empty shell has one too.", "Energies are from the Fermi level, and states are counted down to −12 eV, or −17 for In 5s, In 5p, Sb 5s and Sb 5p. A shell may have gaps between its marks, so its centre is a mean and needn't be a level. Weight in a distant band can pull a mark far out, and the centre too.", "Densities of states are of both spins, and are converged to about 5%, except beside narrow peaks and in dips. Those at the Fermi level are averaged over about 0.1 eV, so beside a steep edge they take in its tail.", "The rest of the states lies in shells that aren't named, such as most elements' outer s, or in no orbital, as between the atoms. Most metals' empty p shells aren't projected on, so their neighbours' counts and shares take in part of that weight.", "These states are calculated without spin–orbit coupling, which would split In 5p, Ir 5d and Sb 5p."], "values": {"filled_shells": {"Ir 5d": {"electrons_per_atom": 8.1, "centre_eV": -3.69, "lower_mark_eV": -6.0, "upper_mark_eV": -2.1}, "In 5s": {"electrons_per_atom": 1.7, "centre_eV": -4.61, "lower_mark_eV": -7.5, "upper_mark_eV": -2.2}, "In 5p": {"electrons_per_atom": 1.3, "centre_eV": null, "lower_mark_eV": null, "upper_mark_eV": -0.2}, "Sb 5s": {"electrons_per_atom": 1.7, "centre_eV": -10.12, "lower_mark_eV": -12.3, "upper_mark_eV": -5.3}, "Sb 5p": {"electrons_per_atom": 3.2, "centre_eV": -3.98, "lower_mark_eV": -7.9, "upper_mark_eV": -1.6}}, "states_at_the_fermi_level_per_eV_per_atom": 0.35, "mean_states_per_eV_per_atom_in_ranges_from_the_fermi_level": {"−1.5 to 0 eV": 0.16, "−0.3 to 0 eV": 0.2, "0 to 0.3 eV": 0.36, "0 to 1.5 eV": 0.52}, "shares_at_the_fermi_level_percent": {"Sb 5p": 41, "In 5p": 21, "Ir 5d": 20, "Sb 5s": 15, "the rest": 4}, "states_at_the_fermi_level_per_eV_per_atom_of_its_element": {"Ir 5d": 0.29, "In 5s": 0.025, "In 5p": 1.24, "Sb 5s": 0.074, "Sb 5p": 0.2}}, "structure": {"cell": {"a": 9.38}, "sites": [["Ir", "8c", 0.25, 0.25, 0.25], ["In", "2a", 0, 0, 0], ["Sb", "24g", 0, 0.1534, 0.3388]], "relaxed_in": "r²SCAN", "starting_structure": "a calculated one from the Alexandria database"}, "ground_state": {"method": "r²SCAN", "program": "our DFT code", "energy_above_hull_meV_per_atom": 55, "magnetic_order": "none"}, "notes_on_the_results": {"notes": ["Part of In 5p lies far down, among the s bands, which pull its lower mark down to −11.8 eV, and can pull its centre too, which comes out at −5.43 eV, so neither is given as a value.", "Within 1.5 eV of the Fermi level the density of states, per eV and atom and averaged over about 0.1 eV, is highest (0.73) at the lower end of that range. Unaveraged, it is under 0.002, as in a gap or a very light band, from about −0.74 to −0.29 eV."]}, "run_times": {"this_property": ["Our DFT code, r²SCAN single point with density of states (17 atoms, 6×6×6 k-mesh, 10×10×10 k-mesh for the density of states): 36 s on 16 vCPUs (Intel Xeon)."]}}